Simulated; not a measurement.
{"formula": "BaAuBi3", "space_group": "Pmn2_1", "property": "optical response and colour of a metal", "method": {"name": "r²SCAN+rVV10", "program": "dft", "known_error": "In our tests on 21 metals, its reflectance near 633 nm missed the measured one by 4 percentage points in the median, but by 19 to 28 in copper, TiN and AuAl₂, and in an earlier test by 38 in VN."}, "notes": ["The spectrum is that of independent particles, without local fields or spin–orbit coupling. The free electrons' damping isn't calculated, but taken as 0.1 eV. The transitions between bands are smeared by 0.1 eV, and their lifetimes, which would smooth peaks and dips, are left out.", "A reflectance is a flat surface's at normal incidence, and the colour is that of its mirror reflection in daylight. They and ε are means over polarisations. The film is free-standing and has that mean ε, and the sunlight is AM1.5G. The sphere is far smaller than the wavelength, and a value for a range is a mean over photon energy. The dip is the lowest clear local minimum from 390 to 750 nm, and its place is only rough.", "r²SCAN+rVV10 puts the filled d bands of Au too high, so any transitions from them begin too low, in a true metal by some tenths of an eV.", "The lowest plasmon is taken as the first energy at which ε₁ rises through zero with an ε₂ under 2, or under 5 if that zero is sharp. The strongest peak of energy loss can lie far higher. Over 8 eV ε₁ often grazes zero, so the plasmon can be many eV wide, and another zero could have counted. Its energy hasn't been tested against measurement."], "values": {"unscreened_plasma_energy_of_free_electrons_eV": 2.93, "least_unscreened_plasma_energy_over_polarisations_eV": 2.86, "polarisation_of_plasmon_and_onset": "none, as they are those of the mean ε", "lowest_plasmon_eV": 10.77, "interband_onset_eV": null, "reflectance_percent": {"450 nm": 50, "550 nm": 55, "633 nm": 55, "650 nm": 56}, "permittivity_at_633_nm": {"ε1": -1.5, "ε2": 21}, "dip_in_reflectance": {"wavelength_nm": 480, "reflectance_percent": 49}, "interband_ε2": {"0.5 eV": 52, "0.75 eV": 33, "1 eV": 34, "1.25 eV": 32, "1.5 eV": 25, "2 eV": 20, "3 eV": 13, "5 eV": 5.8}, "plasmonic_quality_−ε1/ε2_at_633_nm": 0.07, "colour_CIELAB": {"L*": 79, "a*": 0, "b*": 4, "C*": 4}, "sunlight_absorbed_by_an_opaque_piece_percent": 43, "daylight_through_a_10_nm_film_percent": 24, "width_of_hyperbolic_range_eV": 0.0, "absorption_of_a_small_sphere_in_water_um2_per_um3": {"400 to 700 nm": 16, "700 to 1350 nm": 5.0}, "mean_interband_ε2_from_800_to_2500_nm": 33}, "structure": {"cell": {"a": 6.807, "b": 6.961, "c": 6.82}, "sites": [["Ba", "2a", 0, 0.2391, 0], ["Au", "2a", 0, 0.6183, 0.3318], ["Bi", "2a", 0, 0.9052, 0.6233], ["Bi", "4b", 0.2463, 0.2914, 0.4895]], "relaxed_in": "r²SCAN+rVV10", "starting_structure": "a calculated one from the Alexandria database"}, "ground_state": {"method": "r²SCAN+rVV10", "program": "dft", "energy_above_hull_meV_per_atom": 98, "magnetic_order": "none"}, "notes_on_the_results": {"notes": ["The free electrons' plasma energy is 2.93 eV (2.9 along a, 2.9 along b and 3.0 along c). The mean ε₁ first rises through zero at 0.74 eV, but with an ε₂ of 35 that is too damped to count as a plasmon. The lowest zero that is sharp, or has little loss, is the plasmon at 10.77 eV.", "The mean ε₂ of the transitions between bands is already over 1 at 0.3 eV, the lowest energy that is looked at, so no onset is given. A clear window, in which it stays under 1 just above the plasmon, is looked for only where the plasmon lies under 5 eV.", "At 633 nm, by axis, ε is −4.6 + 24i along a, −2.2 + 21i along b and 2.4 + 18i along c. Depending on the polarisation, it reflects 60% along a, 57% along b and 50% along c, a contrast of 10 points.", "The absorption of a small sphere of it in water has no strong, clear peak between 0.5 and 5 eV, but rises to 92 μm² per μm³ by 5 eV. The sphere's plasmon needs ε₁ near −3.5 and a small ε₂.", "From 1.17 eV to 2.12 eV, ε₁ is negative for one polarisation and positive for another, and that is the widest of several such stretches. But to count as hyperbolic it has to be larger in size than ε₂ in both, and no such range is 0.05 eV wide. Within that stretch it comes nearest at 1.56 eV, where ε is −6.7 + 28i along a, 5.2 + 24i along b and 3.6 + 21i along c."]}, "run_times": {"this_property": ["r²SCAN+rVV10 single point with independent-particle optics (10 atoms, 200 k-points, 100-point k-mesh for the optics, 173 bands, k·p interpolation between the k-points): 2.9 min on 4 vCPUs (AMD EPYC)."]}}